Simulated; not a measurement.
{"formula": "Y2MgRhO6", "space_group": "P2_1/c", "property": "magnetic ordering temperature, exchange couplings and magnons", "method": {"name": "r²SCAN fit to collinear orders' energies, with a classical Monte Carlo", "program": "The DFT code and UppASD 6.0.2", "known_error": "On insulators in our tests, it came within a quarter of the measured ordering temperature for 8 of 17, and was mostly too high."}, "notes": ["These values belong to the calculated collinear order, which may well not be the real one, and another order would have others.", "The couplings are from the energies of collinear orders, with the relaxed crystal held. 18 runs were made, in cells of up to 40 atoms. The k-meshes have 45 to 90 points.", "The magnons are from linear spin-wave theory without anisotropy.", "The Curie–Weiss temperature is much rougher than an ordering temperature, and can have the wrong sign where couplings compete.", "A coupling's neighbours are the number of such pairs that an atom of its first site has, on average.", "With the same couplings, quantum spins S would have mean-field and Curie–Weiss temperatures (S + 1)/S times as large as these classical ones.", "The remaining notes are on the crystal's structure and ground state.", "r²SCAN can choose the wrong magnetic order, or give one to a crystal that really has none."], "caution": "The crystal's structure or ground state is in some doubt; see the notes after the results.", "structure": {"cell": {"a": 5.295, "b": 5.64, "c": 9.279, "beta": 125.14}, "sites": [["Y", "4e", 0.2703, 0.0728, 0.7474], ["Mg", "2a", 0, 0, 0], ["Rh", "2d", 0.5, 0, 0.5], ["O", "4e", 0.1378, 0.0404, 0.2537], ["O", "4e", 0.2491, 0.6952, 0.0597], ["O", "4e", 0.3773, 0.2015, 0.0598]], "relaxed_in": "r²SCAN", "starting_structure": "a calculated one from the Open Quantum Materials Database"}, "values": {"neel_temperature_K": 40, "mean_field_temperature_K": 52, "curie_weiss_temperature_K": 12, "model_keeps_the_order": true, "magnon_bandwidth_meV": 36, "fastest_magnon_speed_km_per_s": 9.4, "slowest_magnon_speed_km_per_s": 4.7, "mean_spins_with_what_they_induce_μB": {"Rh": 1.0}, "chief_couplings": [{"pair": "Rh–Rh", "distance_Å": 5.3, "neighbours": 2, "spins": "opposed", "J_meV": 0.32}, {"pair": "Rh–Rh", "distance_Å": 5.41, "neighbours": 4, "spins": "opposed", "J_meV": -1.31}, {"pair": "Rh–Rh", "distance_Å": 5.43, "neighbours": 4, "spins": "parallel", "J_meV": 1.56}, {"pair": "Rh–Rh", "distance_Å": 5.64, "neighbours": 2, "spins": "parallel", "J_meV": 1.26}, {"pair": "Rh–Rh", "distance_Å": 7.59, "neighbours": 2, "spins": "opposed", "J_meV": -0.32}, {"pair": "Rh–Rh", "distance_Å": 9.23, "neighbours": 2, "spins": "parallel", "J_meV": -0.22}]}, "ground_state": {"method": "r²SCAN", "program": "dft", "energy_above_hull_meV_per_atom": 20, "magnetic_order": "antiferromagnetic"}, "notes_on_the_results": {"notes": ["They are fitted to E = −Σ J e·e over pairs of unit vectors, so a positive J favours parallel spins. There are 7 couplings, out to 9.2 Å, which take in those of longer bonds. Of the couplings, 1 is too small to tell from none, and taken as none. The fit has no separate term for 2 bonds within that reach, the shortest at 7.74 Å, so their couplings are either missing or taken in by others. The fit misses the energies by 0.23 meV per spin, where those energies span 11 meV per spin. So large a misfit could hide weak couplings that matter, so the results are rough.", "All of one atom's couplings add up to: Rh +13.6 meV. In such a sum each counts as positive where it favours this order. In the model, parallel spins lie 5.3 meV per spin above this order, with the structure held.", "In the model this order is stable against every small turn, so no spiral, canting or other order lies lower.", "The remaining notes are on the crystal's structure and ground state.", "Without a U, the gap in r²SCAN of a compound with moments on an open d shell can be several times too narrow.", "The ground state leaves out spin–orbit coupling, which is strong on Rh, and can change or remove the moments, and with them the order and any gap."]}, "run_times": {"this_property": ["r²SCAN single point, 18 runs (spin-polarised): from 16 s (20 atoms, 90 k-points) to 59 s (40 atoms, 45 k-points) on 16 vCPUs (AMD EPYC), summing to 9.4 min.", "UppASD, classical Heisenberg Monte Carlo temperature scan with the model's ground state and spin waves (4 spins and 32 couplings per cell, supercells of some thousands of spins): 18 s on 16 vCPUs (AMD EPYC).", "Together these used 2.6 vCPU-hours."]}}